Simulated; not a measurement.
{"formula": "Ba2IrZn2", "space_group": "C2/m", "property": "Bader charges", "method": {"name": "r²SCAN, with Bader's analysis of the density", "program": "our DFT code", "known_error": "In our tests on over 100 crystals, our DFT code's and VASP's mean charges of an element differed by 0.01 e in the median, and by about 0.3 e at most, in perchlorates, where our DFT code's match a calculation with all the electrons."}, "notes": ["Sites are numbered by element in the order of the structure's list, and are given only where an element's atoms differ by 0.05 e or more.", "A Bader charge is not an oxidation state: in a salt it's usually smaller, and in an alloy it also counts how the atoms share the space.", "Our own script averages the atoms' charges, and gives any maximum of the density on a bond between two like atoms of a non-metal or metalloid to those atoms.", "Electrons between the atoms, as in an electride, count as an atom's unless the density has a maximum there.", "The values leave out spin–orbit coupling."], "structure": {"cell": {"a": 12.259, "b": 4.289, "c": 12.332, "beta": 114}, "sites": [["Ba", "4i", 0.0889, 0, 0.383], ["Ba", "4i", 0.2974, 0, 0.8743], ["Ir", "4i", 0.4298, 0, 0.189], ["Zn", "4i", 0.034, 0, 0.903], ["Zn", "4i", 0.3683, 0, 0.3556]], "relaxed_in": "r²SCAN", "starting_structure": "a calculated one from the Alexandria database"}, "values": {"mean_charges_e": {"Ba": 1.16, "Ir": -1.5, "Zn": -0.41}, "charges_of_unlike_sites_e": {"Ba1": 1.11, "Ba2": 1.21, "Zn1": -0.18, "Zn2": -0.64}, "mean_basin_volumes_Å3": {"Ba": 30.3, "Ir": 32.4, "Zn": 27.6}}, "ground_state": {"method": "r²SCAN", "program": "our DFT code", "energy_above_hull_meV_per_atom": 61, "magnetic_order": "none"}, "run_times": {"this_property": ["Our DFT code, r²SCAN single point with Bader charges (10 atoms, 320 k-points): 21 s on 16 vCPUs (AMD EPYC)."]}}